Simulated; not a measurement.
{"formula": "Li2CdSiS4", "space_group": "Pmn2_1", "property": "point defect", "of": {"defect": "S vacancy", "site": ["S", "4b", 0.223, 0.8282, 0.8825]}, "method": {"name": "DD-RSH-CAM supercell at one k-point, with the atoms held where r²SCAN left them after a search in PBEsol, and corrected for its size", "program": "VASP 6.6.1, with our DFT code for the band gap and the permittivities, and pydefect 0.10.1 for the correction", "known_error": "Seven anion vacancies' levels were 0.2 eV from measured ones on average."}, "notes": ["The remaining notes are on the crystal's structure and ground state.", "The gap in r²SCAN is typically 20 to 30% too narrow, by our tests."], "caution": "Some of these results are doubtful; see the notes after them.", "structure": {"cell": {"a": 7.662, "b": 6.801, "c": 6.342}, "sites": [["Li", "4b", 0.2457, 0.1702, 0], ["Cd", "2a", 0, 0.3554, 0.4998], ["Si", "2a", 0, 0.6756, 1.0006], ["S", "2a", 0, 0.3761, 0.903], ["S", "2a", 0, 0.6947, 0.3361], ["S", "4b", 0.223, 0.8282, 0.8825]], "relaxed_in": "r²SCAN", "starting_structure": "a calculated one from the Open Quantum Materials Database"}, "values": {"host_band_gap_eV": 4.77, "stable_charges": [2, 1, 0, -1, -2], "further_charges_may_be_stable": true, "transition_levels": [{"charges": "+2/+1", "above_valence_band_eV": 2.21, "below_conduction_band_eV": 2.55}, {"charges": "+1/0", "above_valence_band_eV": 2.35, "below_conduction_band_eV": 2.42}, {"charges": "0/-1", "above_valence_band_eV": 4.2, "below_conduction_band_eV": 0.56}, {"charges": "-1/-2", "above_valence_band_eV": 4.58, "below_conduction_band_eV": 0.19}]}, "ground_state": {"method": "r²SCAN", "program": "our DFT code", "energy_above_hull_meV_per_atom": 0, "magnetic_order": "none"}, "notes_on_the_results": {"notes": ["Charges from +2 to −2 were calculated, in a supercell of 64 atoms whose images lie 12.0 Å apart. There, at one mean-value k-point, away from Γ, VASP relaxed 15 defect structures with PBEsol, and then, with r²SCAN, the best at each charge that the defect held. A relaxation stops, often at its first step in the second functional, once it is predicted to gain under 4 meV more in the first or 8 meV in the second, and that gain is counted. One that runs out of steps may have up to 50 meV left. The size correction (after Kumagai and Oba) uses a static permittivity of 6.3 to 8.1 by axis. Of three sites it is on the one that is lowest at a charge of +2, by 0.22 and 0.23 eV in PBEsol. Its other charges were started only there, and on another site its levels may differ.", "VASP then ran DD-RSH-CAM on five of the defect's structures and on the perfect cell, with the atoms held. Those are the states that were stable in r²SCAN or might become so, and the hybrid hasn't tested any other charge. The valence-band top is the perfect cell's highest level, moved by r²SCAN's step from its k-point to the true top, and the gap of 4.8 eV is DD-RSH-CAM's by our DFT code. DD-RSH-CAM's share of exact exchange falls from 100% at short range to 23% at long range, which is the inverse of the crystal's electronic permittivity, and is half way between at 0.4 Å.", "As the Fermi level rises through the gap, the defect's charge seems to go from +2 to +1, then 0, then −1, then −2. (+2/+1) lies 2.21 eV above the valence-band top and 2.55 eV below the conduction-band bottom. (+1/0) lies 2.35 eV above the valence-band top and 2.42 eV below the conduction-band bottom. (0/−1) lies 4.20 eV above the valence-band top and 0.56 eV below the conduction-band bottom. (−1/−2) lies 4.58 eV above the valence-band top and 0.19 eV below the conduction-band bottom.", "Counting from the valence-band top, the study from r²SCAN's energies, in HSE06's gap of 3.9 eV, has (+2/+1) at 1.62 eV; (+1/0) at 1.67 eV; (0/−1) at 3.48 eV. That puts (+2/+1) 2.24 eV, (+1/0) 2.20 eV and (0/−1) 0.39 eV below HSE06's conduction-band bottom.", "At a charge of +2, its nearest Si (at first 2.14 Å away) moves about 0.65 Å outwards, its 2 nearest Li (at first 2.44 Å away) move about 0.5 Å outwards, and its nearest Cd (at first 2.57 Å away) moves about 0.75 Å outwards. At a charge of +1, with one unpaired electron and 52% of the atoms' spin on one Si, its nearest Si (at first 2.14 Å away) moves about 0.1 Å outwards, its 2 nearest Li (at first 2.44 Å away) move by 0.3 to 0.9 Å outwards, and its nearest Cd (at first 2.57 Å away) moves about 0.7 Å outwards. At a charge of 0, its nearest Si (at first 2.14 Å away) moves about 0.2 Å inwards, its 2 nearest Li (at first 2.44 Å away) move about 0.4 Å outwards, and its nearest Cd (at first 2.57 Å away) moves about 0.65 Å inwards. At a charge of −1, with one unpaired electron and 62% of the atoms' spin on one Cd and one Si, its nearest Si (at first 2.14 Å away) moves about 0.2 Å inwards, its 2 nearest Li (at first 2.44 Å away) move about 0.05 Å inwards, and its nearest Cd (at first 2.57 Å away) moves about 0.85 Å inwards. At a charge of −2, its nearest Si (at first 2.14 Å away) moves about 0.25 Å inwards, its 2 nearest Li (at first 2.44 Å away) move by 0.3 to 0.6 Å inwards, and its nearest Cd (at first 2.57 Å away) moves about 0.75 Å inwards.", "That near the conduction-band bottom, and at so high a charge, (−1/−2) may not lie in the gap at all, given the error of the correction for the cell's size.", "The study in r²SCAN has these doubts, which the hybrid hasn't tested. A separate search, for the crystal's doping limits, found this defect lower, with a formation energy at the valence-band top of 5.05 eV at a charge of −1 and 8.93 eV at −2, though perhaps on another site. So a stable charge or a level may be missing or wrong here.", "The charge +1 is stable by only 0.07 eV, which is within this method's error, so it may not be stable at all."]}, "run_times": {"this_property": ["Our DFT code, r²SCAN DFPT permittivity and Born charges with their ground state (16 atoms, 36 k-points, further k-points of its own for the field's response): 35 s on 16 vCPUs (AMD EPYC).", "Our DFT code, RPA@r²SCAN dielectric matrix at one q-point with its ground state (16 atoms, 2 k-points, 1,379 empty bands, 150 eV screening cutoff): 84 s on 16 vCPUs (Intel Xeon).", "Our DFT code, DD-RSH-CAM single point (16 atoms, 3×3×3 k-mesh): 30 s on 16 vCPUs (AMD EPYC).", "Our DFT code, DD-RSH-CAM's screened stand-in single point with band energies (16 atoms, 3×3×3 k-mesh, bands at 2 k-points): 76 s on 16 vCPUs (Intel Xeon).", "Our DFT code, r²SCAN single point (16 atoms, 36 k-points): 9 s on 4 vCPUs (AMD EPYC 9R45).", "Our DFT code, HSE06 single point with band energies (16 atoms, 3×3×3 k-mesh, bands at 2 k-points): 56 s on 16 vCPUs (AMD EPYC).", "Our DFT code, r²SCAN single point with band energies (16 atoms, 64 k-points, bands at 4 k-points): 23 s on 4 vCPUs (AMD EPYC).", "Our DFT code, r²SCAN DFPT Γ-point phonons, permittivity and Born charges with their ground state (16 atoms, 36 k-points, further k-points of its own for the field's response): 6 s on one H100 GPU.", "pydefect, finite-size charge corrections, 20 runs: 1 to 3 s each on 4 vCPUs, summing to 44 s.", "Its runs, timed or not, include those on the perfect crystal, and the semilocal search for the defect's structures."]}}